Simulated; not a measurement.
{"subject": "InGaZnO₄ with Hf on 25% of the Zn sites (3.1×10²¹ cm⁻³)", "series": ["Dopants on 25% of the Zn sites of InGaZnO₄ (3.1×10²¹ cm⁻³)", "Hf on Zn in InGaZnO₄"], "host": {"name": "InGaZnO₄", "space_group": "R3m", "conventional_vectors_ang": {"a": [-1.655, 2.867, 0.0], "b": [3.311, 0.0, 0.0], "c": [0.0, 0.0, -25.765]}, "about": "Its lattice was relaxed beforehand in our DFT code, with r²SCAN. It's a crystal with its Ga and Zn in separate layers. Real IGZO has those mixed, and in transistors is mostly amorphous.", "conduction_edge_at": "Γ", "valence_edge_at": "0.33 of the way from Γ to Z"}, "cell": {"about": "One neutral dopant in a periodic cell with the undoped lattice, so the dopants form an ordered array, all of them substitutional, with no pairs, clusters or compensating defects. It doesn't show whether so much can be dissolved, or how much of it would be active in a real sample. In particular, one neutral dopant can't form a negative DX centre by taking another's electron.", "formula": "Zn3In4Ga4O16Hf", "nearest_dopants_apart_ang": 6.6, "vectors_ang": [[-3.311, 5.734, 0.0], [6.621, 0.0, 0.0], [0.0, -3.823, -8.588]]}, "structure": {"method": "r²SCAN in VASP 6.6.1 (our patched build), on a k-mesh of 4×4×4, shifted off Γ, with our own optimiser. PBEsol first relaxed 6 starts with no symmetry in a cell of 63 atoms: the dopant on its site, with its neighbours moved out or in, with a bond broken in either of two ways, and shaken. r²SCAN then relaxed the lowest few there, each with the symmetry that it nearly had, and the best once more with no symmetry and a bond stretched. That search was repeated in a cell of 28 atoms, where free electrons cost more, and its best form, if new, was tried too. The lowest, and up to five others that might be lower at this concentration, were then relaxed in this cell. A form with less symmetry is taken only if it's lower by about 0.03 eV. In r²SCAN, a dopant whose valence differs from the replaced atom's began with a moment, and unless one is given lost it, or was lower without it. A hybrid's own relaxation, which wasn't run, might trap a carrier that this leaves free.", "known_error": "The search can miss a lower form for a dopant with two or more spare electrons. ", "site": "Zn site, beside 4 O", "point_group": "3m", "keeps_the_site's_symmetry": true, "dopant's_move_ang": 0.06, "bonds_ang": ["O 1.962", "O 1.962", "O 1.962", "O 1.969", "O 2.283"], "the_replaced_atom's_bonds_ang": ["O 1.969", "O 1.993", "O 1.993", "O 1.993"], "atoms_near_the_dopant_ang": ["Hf 0.000 0.000 0.000", "O 1.660 -0.959 0.418", "O -1.660 -0.959 0.418", "O 0.000 1.917 0.418", "O 0.000 0.000 -1.969", "O 0.000 0.000 2.283", "Ga 1.677 -0.968 2.578", "Ga -1.677 -0.968 2.578", "Ga 0.000 1.937 2.578"]}, "lattice_strain": {"method": "r²SCAN in VASP 6.6.1 (our patched build): the doped cell's stress, less the undoped cell's and corrected for the plane waves' cutoff and the forces left on its atoms, over the host's stiffness. This is the strain that would free the cell, to first order, averaged over the dopant's orientations. It includes the free carriers' own effect. The bands below are at the undoped lattice, and the gap's further change is the undoped host's under this strain, in r²SCAN.", "known_error": "Against measured lattices, for 17 dopants in Si, Ge, diamond, GaAs, GaSb and two oxides, the median error in the strain over the dopants' density was 0.25 Å³, or 9%, with every sign right, which passed our check. In those oxides, Nb's in SrTiO₃ was 1% too large, and Sn's in In₂O₃ 37% too small. It has no layered host.", "mean_linear_strain_percent": 1.563, "by_axis_percent": {"across c": 1.286, "along c": 2.117}, "linear_strain_over_the_dopants'_density_ang3": 5.1, "gap's_further_change_eV": -0.195}, "bands": {"method": "Each method is a self-consistent run in VASP 6.6.1 (our patched build) on the structure above, with a Gaussian smearing of 0.08 eV and no spin–orbit coupling. Our own script unfolds its orbitals by projecting them on the host's Bloch states. A doped cell's band edge is where most of the weight of the host's edge state has gone, so the dopant's own states may lie in the gap beyond it. Where the dopant splits degenerate states, an edge or valley is the mean of those that fold onto one k-point of the cell. Changes are from the same cell with no dopant, and an edge's own shift is against the mean potential at the cores of the host's atoms beyond the dopant's neighbours. A share on an atom is that of the weight within all the atoms' spheres. Carriers count as free where over half of their orbital (or 35%, if that gives a whole number of them) lies on the host's few states nearest the edge, or nearly all on its nearest dozen, and the edge itself holds some. Two filled orbitals that share one such state evenly count as one. The plane waves reach 430 eV, with the PAW files Ga_d_GW, Hf_pv, In_d_GW, O_GW and Zn_GW. The undoped host's Fermi surface for that many carriers comes from fine k-meshes of its primitive cell, in the same method, at 0 K, and gives the rigid bands' values. The unfolded band's shift and slope at one pair of k-points then give the values with the dopant, and those with the same carriers in a uniform background in its place. Those points lie away from the array's Bragg planes, on HSE06's surface for the nearest of 0.5, 1, 2 or 3 carriers in the cell. An ordered array also slows an orbital just by mixing in the host's states that it folds nearby, as a random alloy wouldn't. So the slope is divided by that which the same mixture of up to 14 of the nearest would have in the rigid bands. The Fermi level and the edges keep the array's repulsion between those states, except among nearly level ones, whose mean is taken. The optical mass is ne²/ε₀ωp², with ωp unscreened, so a measured plasma edge lies lower by about √ε∞. It has no enhancement by phonons. None of these functionals has the carriers' dynamical screening, which narrows a real doped crystal's gap, and only the hybrid has part of their exchange. The absorption edge is the lowest vertical transition that the carriers don't block, whether or not it's allowed, with no excitons or band tails. The band that holds no carriers is taken to shift as its edge does. The array folds host states near the conduction edge onto each other, and the dopant's self-consistent potential mixes them. The scattering potential is the root-mean-square matrix element between those that first become nearly level, about 2.69 eV from the edge and 1.12 Å⁻¹ apart, times the cell's volume. Where a second band is nearly level at the same wavevector, the mean includes the element with it too, which may be zero by symmetry. In the Born approximation the rate of scattering between them goes as its square. It isn't a mobility, and says nothing of scattering between other states. It's left out where the dopant mixes them strongly with further levels.", "known_error": "The masses missed our check against measured plasma energies: for 10 pairs of host and dopant, HSE06's median error was 32%, and the meta-GGAs' 19 to 34%. In HSE06, Mo in In₂O₃ got no mass, and counts as a miss. P in Ge was within 1%, Sn in In₂O₃ about 10% too light, C in GaAs 45% too heavy, and Nb in SrTiO₃ 65% too light. Two labs' masses for Al in ZnO themselves differ by a factor of 1.8. The rise of the absorption edge, or of the Fermi level over the valence edge, missed our check: for 10 donors in oxides and GaN, HSE06's was always above the measured one, by a median of 0.24 eV, or 82%, and the meta-GGAs' by 0.23 to 0.29 eV. It had the right order in 39 of the 41 pairs of one lab's samples that differ by over 0.05 eV. The gap's narrowing by carriers missed our check: for Si in β-Ga₂O₃ and Zn in GaAs, HSE06 gave only about 12% of that inferred from measurements, and the meta-GGAs about 5%. In our tests on F in ZnO and Al in Si, a cutoff of 620 eV with finer grids moved the meta-GGAs' change of gap, Fermi level and mass by at most 1%. For Al in 54 atoms of Si, a finer k-mesh moved HSE06's by 3%, 1% and under 1%. The array's shape matters. For 147 dopants in two shapes of cell, scaled to one concentration, r²SCAN's change of gap differed by a median of 0.012 eV (28% of it), and for one in ten by over 0.04 eV, or more than its own size. Between two shapes of cell, for 120 donors and acceptors in r²SCAN, the dopant's effect on the Fermi level differed by a median of 0.006 eV (2% of its depth), and for one in ten by over 0.04 eV (9%). Its effect on the mass differed by under 4% of the mass for nine in ten. ", "HSE06, a screened hybrid": {"k_mesh": "3×3×3, through Γ", "spin": "It was run without spin.", "outcome": "Each dopant gives 2 free electrons to the host's conduction band, or 6.1×10²¹ cm⁻³.", "undoped_gap_eV": 2.996, "conduction_edge": {"shift_eV": -0.595, "weight_kept_percent": 98, "on_the_dopant_percent": 2.1}, "valence_edge": {"note": "It isn't well defined, since the dopant spreads its weight over levels that lie well apart.", "split_between": [{"shift_eV": -2.342, "weight_percent": 8}, {"shift_eV": -1.083, "weight_percent": 29}, {"shift_eV": -0.382, "weight_percent": 21}]}, "free_electrons": {"with_the_dopant": {"fermi_level_above_the_conduction_edge_eV": 2.778, "optical_mass_in_electron_masses": 0.726, "unscreened_plasma_energy_eV": 3.41}, "undoped_in_a_uniform_background": {"gap_change_eV": -0.433, "fermi_level_above_the_conduction_edge_eV": 2.959, "absorption_edge's_rise_eV": 2.527, "optical_mass_in_electron_masses": 0.705, "unscreened_plasma_energy_eV": 3.46}, "undoped_with_rigid_bands": {"fermi_level_above_the_conduction_edge_eV": 2.748, "absorption_edge's_rise_eV": 2.749, "optical_mass_in_electron_masses": 0.763, "optical_mass_by_axis": {"across c": 0.673}, "unscreened_plasma_energy_eV": 3.33, "states_at_the_fermi_level_per_eV_cm3": 5.3e+21}}, "band_at_the_fermi_surface": {"slope_over_the_undoped_band's": 1.05, "with_only_the_seven_nearest_put_down_to_the_array": 1.04, "with_the_array's_own_slowing": 1.02, "weight_kept_percent": 93, "on_the_dopant_percent": 2.5, "mostly_in_its_shell": "d", "on_the_replaced_atom_when_undoped_percent": 2.0}, "scattering_potential_for_electrons_eV_ang3": 31.0, "notes": ["The dopant's effect on the Fermi level's depth is uncertain. Against the uniform background it's -0.18 eV by the sampled k-points, but -0.12 eV by the two cells' own k-meshes, of a depth of 2.78 eV."]}, "r²SCAN, a meta-GGA": {"k_mesh": "6×6×6, shifted off Γ", "spin": "It was run without spin.", "outcome": "Each dopant gives 2 free electrons to the host's conduction band, or 6.1×10²¹ cm⁻³.", "undoped_gap_eV": 1.748, "conduction_edge": {"shift_eV": -0.164, "weight_kept_percent": 98, "on_the_dopant_percent": 2.1}, "valence_edge": {"note": "It isn't well defined, since the dopant spreads its weight over levels that lie well apart.", "split_between": [{"shift_eV": -2.369, "weight_percent": 9}, {"shift_eV": -1.14, "weight_percent": 22}, {"shift_eV": -0.503, "weight_percent": 30}]}, "free_electrons": {"with_the_dopant": {"fermi_level_above_the_conduction_edge_eV": 2.539, "optical_mass_in_electron_masses": 0.814, "unscreened_plasma_energy_eV": 3.22}, "undoped_in_a_uniform_background": {"gap_change_eV": -0.028, "fermi_level_above_the_conduction_edge_eV": 2.722, "absorption_edge's_rise_eV": 2.695, "optical_mass_in_electron_masses": 0.784, "unscreened_plasma_energy_eV": 3.28}, "undoped_with_rigid_bands": {"fermi_level_above_the_conduction_edge_eV": 2.683, "absorption_edge's_rise_eV": 2.684, "optical_mass_in_electron_masses": 0.795, "optical_mass_by_axis": {"across c": 0.706}, "unscreened_plasma_energy_eV": 3.26, "states_at_the_fermi_level_per_eV_cm3": 5.6e+21}}, "band_at_the_fermi_surface": {"slope_over_the_undoped_band's": 0.98, "with_only_the_seven_nearest_put_down_to_the_array": 0.97, "with_the_array's_own_slowing": 0.95, "weight_kept_percent": 92, "on_the_dopant_percent": 2.5, "mostly_in_its_shell": "d", "on_the_replaced_atom_when_undoped_percent": 1.9}, "scattering_potential_for_electrons_eV_ang3": 23.0, "notes": ["The dopant's effect on the Fermi level's depth is uncertain. Against the uniform background it's -0.18 eV by the sampled k-points, but -0.10 eV by the two cells' own k-meshes, of a depth of 2.54 eV."]}, "TASK, a meta-GGA made for band gaps": {"k_mesh": "6×6×6, shifted off Γ", "spin": "It was run without spin.", "outcome": "Each dopant gives 2 free electrons to the host's conduction band, or 6.1×10²¹ cm⁻³.", "undoped_gap_eV": 2.669, "conduction_edge": {"shift_eV": -0.329, "weight_kept_percent": 98, "on_the_dopant_percent": 2.0}, "valence_edge": {"note": "It isn't well defined, since the dopant spreads its weight over levels that lie well apart.", "split_between": [{"shift_eV": -2.49, "weight_percent": 9}, {"shift_eV": -1.243, "weight_percent": 16}, {"shift_eV": -1.167, "weight_percent": 10}, {"shift_eV": -0.574, "weight_percent": 33}]}, "free_electrons": {"with_the_dopant": {"fermi_level_above_the_conduction_edge_eV": 2.513, "optical_mass_in_electron_masses": 0.788, "unscreened_plasma_energy_eV": 3.28}, "undoped_in_a_uniform_background": {"gap_change_eV": -0.173, "fermi_level_above_the_conduction_edge_eV": 2.687, "absorption_edge's_rise_eV": 2.515, "optical_mass_in_electron_masses": 0.76, "unscreened_plasma_energy_eV": 3.34}, "undoped_with_rigid_bands": {"fermi_level_above_the_conduction_edge_eV": 2.621, "absorption_edge's_rise_eV": 2.621, "optical_mass_in_electron_masses": 0.781, "optical_mass_by_axis": {"across c": 0.683}, "unscreened_plasma_energy_eV": 3.29, "states_at_the_fermi_level_per_eV_cm3": 5.4e+21}}, "band_at_the_fermi_surface": {"slope_over_the_undoped_band's": 0.99, "with_only_the_seven_nearest_put_down_to_the_array": 0.98, "with_the_array's_own_slowing": 0.96, "weight_kept_percent": 92, "on_the_dopant_percent": 2.6, "mostly_in_its_shell": "d", "on_the_replaced_atom_when_undoped_percent": 1.9}, "scattering_potential_for_electrons_eV_ang3": 26.0, "notes": ["The dopant's effect on the Fermi level's depth is uncertain. Against the uniform background it's -0.17 eV by the sampled k-points, but -0.11 eV by the two cells' own k-meshes, of a depth of 2.51 eV."]}, "LAK, a meta-GGA made for gaps and bonding": {"k_mesh": "6×6×6, shifted off Γ", "spin": "It was run without spin.", "outcome": "Each dopant gives 2 free electrons to the host's conduction band, or 6.1×10²¹ cm⁻³.", "undoped_gap_eV": 1.981, "conduction_edge": {"shift_eV": -0.125, "weight_kept_percent": 98, "on_the_dopant_percent": 2.1}, "valence_edge": {"note": "It isn't well defined, since the dopant spreads its weight over levels that lie well apart.", "split_between": [{"shift_eV": -2.384, "weight_percent": 9}, {"shift_eV": -1.165, "weight_percent": 19}, {"shift_eV": -1.077, "weight_percent": 8}, {"shift_eV": -0.527, "weight_percent": 31}]}, "free_electrons": {"with_the_dopant": {"fermi_level_above_the_conduction_edge_eV": 2.517, "optical_mass_in_electron_masses": 0.8, "unscreened_plasma_energy_eV": 3.25}, "undoped_in_a_uniform_background": {"gap_change_eV": 0.035, "fermi_level_above_the_conduction_edge_eV": 2.691, "absorption_edge's_rise_eV": 2.727, "optical_mass_in_electron_masses": 0.769, "unscreened_plasma_energy_eV": 3.32}, "undoped_with_rigid_bands": {"fermi_level_above_the_conduction_edge_eV": 2.663, "absorption_edge's_rise_eV": 2.664, "optical_mass_in_electron_masses": 0.779, "optical_mass_by_axis": {"across c": 0.694}, "unscreened_plasma_energy_eV": 3.3, "states_at_the_fermi_level_per_eV_cm3": 5.5e+21}}, "band_at_the_fermi_surface": {"slope_over_the_undoped_band's": 0.97, "with_only_the_seven_nearest_put_down_to_the_array": 0.96, "with_the_array's_own_slowing": 0.95, "weight_kept_percent": 92, "on_the_dopant_percent": 2.7, "mostly_in_its_shell": "d", "on_the_replaced_atom_when_undoped_percent": 2.0}, "scattering_potential_for_electrons_eV_ang3": 23.0, "notes": ["The dopant's effect on the Fermi level's depth is uncertain. Against the uniform background it's -0.17 eV by the sampled k-points, but -0.09 eV by the two cells' own k-meshes, of a depth of 2.52 eV."]}}, "run_times": ["PBEsol relaxation of a doped cell in VASP, 12 runs (28 to 63 atoms): 100 to 840 s each on 8 vCPUs (AMD EPYC, Intel Xeon).", "r²SCAN relaxation of a doped cell in VASP, 5 runs (63 atoms): 1,372 to 5,337 s each on 32 vCPUs (AMD EPYC, Intel Xeon).", "r²SCAN relaxation of a doped cell in VASP, 4 runs (28 atoms): 634 to 1,926 s each on 16 vCPUs (AMD EPYC).", "r²SCAN bands of the doped cell in VASP (28 atoms): 618 s on 16 vCPUs (AMD EPYC).", "r²SCAN stress of the doped cell in VASP (28 atoms): 835 s on 16 vCPUs (AMD EPYC).", "r²SCAN stress of the undoped cell in VASP (28 atoms): 1,023 s on 16 vCPUs (AMD EPYC).", "r²SCAN bands of the undoped cell in VASP (28 atoms): 844 s on 16 vCPUs (AMD EPYC).", "r²SCAN bands of the undoped cell with carriers in a uniform background in VASP (28 atoms): 674 s on 16 vCPUs (AMD EPYC).", "TASK bands of the doped cell in VASP (28 atoms): 399 s on 16 vCPUs (AMD EPYC).", "TASK bands of the undoped cell in VASP (28 atoms): 1,051 s on 16 vCPUs (AMD EPYC).", "TASK bands of the undoped cell with carriers in a uniform background in VASP (28 atoms): 939 s on 16 vCPUs (AMD EPYC).", "LAK bands of the doped cell in VASP (28 atoms): 633 s on 16 vCPUs (AMD EPYC).", "LAK bands of the undoped cell in VASP (28 atoms): 694 s on 16 vCPUs (AMD EPYC).", "LAK bands of the undoped cell with carriers in a uniform background in VASP (28 atoms): 767 s on 16 vCPUs (AMD EPYC).", "HSE06 bands of the doped cell in VASP (28 atoms): 2,120 s on 32 vCPUs (Intel Xeon).", "HSE06 bands of the undoped cell in VASP (28 atoms): 2,846 s on 32 vCPUs (AMD EPYC).", "HSE06 bands of the undoped cell with carriers in a uniform background in VASP (28 atoms): 1,733 s on 32 vCPUs (Intel Xeon)."]}